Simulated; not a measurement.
{"formula": "ZrCr3Ge2", "space_group": "P6_3/mmc", "property": "optical response and colour of a metal", "method": {"name": "r²SCAN", "program": "dft", "known_error": "In our tests on 21 metals, its reflectance near 633 nm missed the measured one by 4 percentage points in the median, but by 19 to 28 in copper, TiN and AuAl₂, and in an earlier test by 38 in VN."}, "notes": ["The spectrum is that of independent particles, without local fields or spin–orbit coupling. The free electrons' damping isn't calculated, but taken as 0.1 eV. The transitions between bands are smeared by 0.1 eV, and their lifetimes, which would smooth peaks and dips, are left out.", "A reflectance is a flat surface's at normal incidence, and the colour is that of its mirror reflection in daylight. They and ε are means over polarisations. The film is free-standing and has that mean ε, and the sunlight is AM1.5G. The sphere is far smaller than the wavelength, and a value for a range is a mean over photon energy.", "These are the figures of the magnetic order that is given, and can change much with that order. The plasma energy and colour can be far off if the moments are false.", "The lowest plasmon is taken as the first energy at which ε₁ rises through zero with an ε₂ under 2, or under 5 if that zero is sharp. The strongest peak of energy loss can lie far higher. Over 8 eV ε₁ often grazes zero, so the plasmon can be many eV wide, and another zero could have counted. Its energy hasn't been tested against measurement.", "The remaining notes are on the crystal's structure and ground state.", "r²SCAN puts the magnetic metals Cr, Fe and Co too low in energy beside many of their compounds, so one that has been made can seem unstable, most of all where that element is among its competing phases.", "r²SCAN can give a metal moments that are too large, or that the real one lacks, and can choose the wrong order.", "r²SCAN's large moments on Cr made several metals' volumes over 5% too large in our tests."], "values": {"unscreened_plasma_energy_of_free_electrons_eV": 1.79, "least_unscreened_plasma_energy_over_polarisations_eV": 1.74, "polarisation_of_plasmon_and_onset": "none, as they are those of the mean ε", "lowest_plasmon_eV": 17.67, "interband_onset_eV": null, "reflectance_percent": {"450 nm": 50, "550 nm": 51, "633 nm": 55, "650 nm": 56}, "permittivity_at_633_nm": {"ε1": 4.8, "ε2": 26}, "interband_ε2": {"0.5 eV": 27, "0.75 eV": 27, "1 eV": 35, "1.25 eV": 32, "1.5 eV": 28, "2 eV": 25, "3 eV": 17, "5 eV": 10}, "colour_CIELAB": {"L*": 77, "a*": 3, "b*": 2, "C*": 4}, "sunlight_absorbed_by_an_opaque_piece_percent": 46, "daylight_through_a_10_nm_film_percent": 21, "width_of_hyperbolic_range_eV": 0.0, "absorption_of_a_small_sphere_in_water_um2_per_um3": {"400 to 700 nm": 12, "700 to 1350 nm": 3.6}, "mean_interband_ε2_from_800_to_2500_nm": 30}, "structure": {"cell": {"a": 4.112, "c": 12.822}, "sites": [["Zr", "2b", 0, 0, 0.25], ["Cr", "2a", 0, 0, 0], ["Cr", "4f", "1/3", "2/3", 0.0707], ["Ge", "4f", "1/3", "2/3", 0.6301]], "relaxed_in": "r²SCAN", "starting_structure": "a guess, made by putting other elements into a known structure and scaling its cell"}, "ground_state": {"method": "r²SCAN", "program": "dft", "energy_above_hull_meV_per_atom": 91, "magnetic_order": "ferrimagnetic"}, "notes_on_the_results": {"notes": ["The free electrons' plasma energy is 1.79 eV (1.7 across c and 1.9 along c). The mean ε₁ first rises through zero at 0.28 eV, but with an ε₂ of 65 that is too damped to count as a plasmon. The lowest zero that is sharp, or has little loss, is the plasmon at 17.67 eV.", "Up to 8 eV, the mean ε₂ of the transitions between bands has a local peak of 35 at 1.1 eV. It is already over 1 at 0.3 eV, the lowest energy that is looked at, so no onset is given. A clear window, in which it stays under 1 just above the plasmon, is looked for only where the plasmon lies under 5 eV.", "At 633 nm, depending on the polarisation, it reflects 57% across c and 51% along c, a contrast of 6 points.", "The absorption of a small sphere of it in water has no strong, clear peak between 0.5 and 5 eV, but rises to 52 μm² per μm³ by 5 eV. The sphere's plasmon needs ε₁ near −3.5 and a small ε₂.", "From 3.27 eV to 4.26 eV, ε₁ is negative for one polarisation and positive for another, and that is the widest of several such stretches. But to count as hyperbolic it has to be larger in size than ε₂ in both, and no such range is 0.05 eV wide. Within that stretch it comes nearest at 4.08 eV, where ε is 1.5 + 12i across c and −1.4 + 12i along c."]}, "run_times": {"this_property": ["r²SCAN single point with independent-particle optics (12 atoms, 576 k-points, 181 bands, k·p interpolation between the k-points, spin-polarised): 53 s on 16 vCPUs (AMD EPYC)."]}}